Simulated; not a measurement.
{"formula": "MgPd4Sn", "space_group": "C2/m", "property": "orbital make-up of the electronic states", "method": {"name": "r²SCAN, with Löwdin's projections of the states", "program": "our DFT code", "known_error": "In our tests on 61 crystals, our DFT code and VASP agreed within 0.05 eV on a centre and 1 point on a share nine times in ten, but another choice of orbitals often changes a share by 10 to 60% of itself, and typically moves a centre by 0.1 eV, or by 0.3 for an early metal's d and 0.7 for a metal's p."}, "notes": ["Our DFT code projects the states on free atoms' orbitals, made orthogonal by Löwdin's method, and our own script averages over energy, so counts and shares are approximate.", "A shell's centre is the mean energy of the middle 80% of its filled states, over all its element's atoms, and its marks are the means around their 10% and 90% points. Its count includes its share of the bonds, so a formally empty shell has one too.", "Energies are from the Fermi level, and states are counted down to −12 eV, or −17 for Sn 5s and Sn 5p. A shell may have gaps between its marks, so its centre is a mean and needn't be a level. Weight in a distant band can pull a mark far out, and the centre too.", "Densities of states are of both spins, and are converged to about 5%, except beside narrow peaks and in dips. Those at the Fermi level are averaged over about 0.1 eV, so beside a steep edge they take in its tail.", "The rest of the states lies in shells that aren't named, such as most elements' outer s, or in no orbital, as between the atoms. Most metals' empty p shells aren't projected on, so their neighbours' counts and shares take in part of that weight.", "These states are calculated without spin–orbit coupling, which would split Sn 5p."], "structure": {"cell": {"a": 9.309, "b": 3.704, "c": 5.89, "beta": 108.87}, "sites": [["Mg", "2a", 0, 0, 0], ["Pd", "4i", 0.3353, 0, 0.1688], ["Pd", "4i", 0.341, 0, 0.6712], ["Sn", "2c", 0, 0, 0.5]], "relaxed_in": "r²SCAN", "starting_structure": "a calculated one from the Alexandria database"}, "values": {"filled_shells": {"Pd 4d": {"electrons_per_atom": 9.5, "centre_eV": -2.82, "lower_mark_eV": -4.5, "upper_mark_eV": -1.2}, "Sn 5s": {"electrons_per_atom": 1.4, "centre_eV": -8.19, "lower_mark_eV": -9.7, "upper_mark_eV": -2.0}, "Sn 5p": {"electrons_per_atom": 2.7, "centre_eV": -4.02, "lower_mark_eV": -5.9, "upper_mark_eV": -0.8}}, "states_at_the_fermi_level_per_eV_per_atom": 0.37, "mean_states_per_eV_per_atom_in_ranges_from_the_fermi_level": {"−1.5 to 0 eV": 0.9, "−0.3 to 0 eV": 0.37, "0 to 0.3 eV": 0.37, "0 to 1.5 eV": 0.32}, "shares_at_the_fermi_level_percent": {"Pd 4d": 45, "Sn 5p": 22, "Sn 5s": 5, "the rest": 28}, "states_at_the_fermi_level_per_eV_per_atom_of_its_element": {"Pd 4d": 0.25, "Sn 5s": 0.11, "Sn 5p": 0.48}}, "ground_state": {"method": "r²SCAN", "program": "our DFT code", "energy_above_hull_meV_per_atom": 93, "magnetic_order": "none"}, "notes_on_the_results": {"notes": ["Within 1.5 eV of the Fermi level the density of states, per eV and atom and averaged over about 0.1 eV, is highest (1.93) at −1.25 eV. Within 1.5 eV of the Fermi level it is lowest (0.28) at the upper end of that range."]}, "run_times": {"this_property": ["Our DFT code, r²SCAN single point with density of states (6 atoms, 700 k-points, 4,332-point k-mesh for the density of states): 51 s on 16 vCPUs (Intel Xeon)."]}}